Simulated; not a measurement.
{"formula": "Rb2CeNdSe4", "space_group": "P2/m", "property": "electric field gradients and quadrupole couplings", "method": {"name": "r²SCAN+rVV10", "program": "our DFT code", "known_error": "In our tests on 74 crystals, none a known magnet or with a U, 83 quadrupole couplings lay typically 10% from the measured ones, but small ones can be far off, and in four salts with nearly degenerate d orbitals Fe's Mössbauer splittings were mostly 1.6 to 3 times too large."}, "notes": ["The gradients are for atoms at rest. Vzz is the tensor's principal value of largest size. A coupling is the size of eQVzz/h, for the isotope's tabulated quadrupole moment Q (Stone, IAEA, INDC(NDS)-0833, 2021). A site's number counts its element's sites in the structure's order.", "Spin–orbit coupling is left out, which can move the gradients at and beside Ce. In our tests it moved some heavy elements' by next to nothing, and Bi's in Bi₂Se₃ by over half.", "The gradients are those of the magnetic state, whose order, uneven filling of the orbitals or slight distortion can give a site a gradient or an asymmetry that the structure's symmetry forbids. Where it makes a site's atoms differ, the largest is given. An NQR line leaves out the hyperfine field of that order, which would split it.", "Any hyperfine field from the 4f moments of Nd is left out.", "The remaining notes are on the crystal's structure and ground state.", "Nd is calculated as trivalent, with its 4f electrons held in the core, so their moment and levels are left out. Its PAW file is pslibrary's, regenerated with an added f projector that was set by agreement with VASP.", "r²SCAN leaves the 4f electron of trivalent Ce at the Fermi level, which can make an insulator a metal. A partly filled 4f shell has several states in r²SCAN, and a calculation can end in one that is up to 0.1 eV per atom above the lowest.", "r²SCAN+rVV10 can choose the wrong magnetic order, or give one to a crystal that really has none."], "caution": "The crystal's structure or ground state is in some doubt; see the notes after the results.", "structure": {"cell": {"a": 7.559, "b": 4.364, "c": 8.286, "beta": 107.69}, "sites": [["Rb", "1a", 0, 0, 0], ["Rb", "1e", 0.5, 0.5, 0], ["Ce", "1f", 0, 0.5, 0.5], ["Nd", "1g", 0.5, 0, 0.5], ["Se", "2m", 0.236, 0, 0.7033], ["Se", "2n", 0.2669, 0.5, 0.2966]], "relaxed_in": "r²SCAN+rVV10", "starting_structure": "a calculated one from the Alexandria database"}, "values": {"sites": {"Rb1": {"Vzz_1e21_V_per_m2": -4.14, "asymmetry": 0.01, "Vzz_axis": "at 47° to its shortest bond (to Se)", "isotope": "87Rb", "quadrupole_coupling_size_MHz": 13.4, "highest_NQR_line_MHz": 6.68}, "Rb2": {"Vzz_1e21_V_per_m2": -4.29, "asymmetry": 0.01, "Vzz_axis": "at 47° to its shortest bond (to Se)", "isotope": "87Rb", "quadrupole_coupling_size_MHz": 13.9, "highest_NQR_line_MHz": 6.93}, "Ce": {"Vzz_1e21_V_per_m2": null}, "Nd": {"Vzz_1e21_V_per_m2": null}, "Se1": {"Vzz_1e21_V_per_m2": 0.99, "asymmetry": 0.77}, "Se2": {"Vzz_1e21_V_per_m2": -1.0, "asymmetry": 0.22}}}, "ground_state": {"method": "r²SCAN+rVV10", "program": "our DFT code", "energy_above_hull_meV_per_atom": 0, "magnetic_order_without_the_4f_moments_of_Nd": "antiferromagnetic", "kind_of_order_is_decided_in_this_method": false}, "notes_on_the_results": {"notes": ["In 10²¹ V/m², Vzz comes out as +3.16 (asymmetry 0.05) at Ce. That isn't given as a value, since the f shell may be partly filled, and this calculation can't be relied on for which of its orbitals are filled.", "In 10²¹ V/m², Vzz comes out as +3.36 (asymmetry 0.10) at Nd. That isn't given as a value, since the 4f electrons are frozen as a round shell, which leaves out their own gradient.", "The remaining notes are on the crystal's structure and ground state.", "The magnetic order is undecided, since the lowest states are too close to rank with confidence.", "The gap depends on the order: in r²SCAN+rVV10 and on the same k-points, another state, with a net moment of 1.0 μB per formula unit, has a gap that is 0.06 eV narrower.", "Beside the open 4f shell of trivalent Ce, the gap in r²SCAN+rVV10 usually opens at the 4f levels, and one of this size was typically a third of HSE06's in our tests."]}, "run_times": {"this_property": ["Our DFT code, r²SCAN+rVV10 single point with electric field gradients (16 atoms, 80 k-points, spin-polarised): 23 s on 16 vCPUs (AMD EPYC)."]}}